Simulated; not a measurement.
{"formula": "PtO2", "space_group": "P4_2/mnm", "property": "optical response and colour of a metal", "method": {"name": "r²SCAN", "program": "dft", "known_error": "In our tests on 21 metals, its reflectance near 633 nm missed the measured one by 4 percentage points in the median, but by 19 to 28 in copper, TiN and AuAl₂, and in an earlier test by 38 in VN."}, "notes": ["The spectrum is that of independent particles, without local fields or spin–orbit coupling. The free electrons' damping isn't calculated, but taken as 0.1 eV. The transitions between bands are smeared by 0.1 eV, and their lifetimes, which would smooth peaks and dips, are left out.", "A reflectance is a flat surface's at normal incidence, and the colour is that of its mirror reflection in daylight. They and ε are means over polarisations. The film is free-standing and has that mean ε, and the sunlight is AM1.5G. The sphere is far smaller than the wavelength, and a value for a range is a mean over photon energy.", "The lowest plasmon is taken as the first energy at which ε₁ rises through zero with an ε₂ under 2, or under 5 if that zero is sharp. The strongest peak of energy loss can lie far higher. Over 8 eV ε₁ often grazes zero, so the plasmon can be many eV wide, and another zero could have counted. Its energy hasn't been tested against measurement.", "The remaining notes are on the crystal's structure and ground state.", "A real form can lie above another if it is made at high pressure or temperature. DFT can also misrank two forms, as r²SCAN puts rutile above anatase, and hcp Co above bcc."], "structure": {"cell": {"a": 4.537, "c": 3.175}, "sites": [["Pt", "2a", 0, 0, 0], ["O", "4f", 0.3091, 0.3091, 0]], "relaxed_in": "r²SCAN", "starting_structure": "a calculated one from the Materials Project"}, "values": {"unscreened_plasma_energy_of_free_electrons_eV": 1.86, "least_unscreened_plasma_energy_over_polarisations_eV": 1.81, "polarisation_of_plasmon_and_onset": "none, as they are those of the mean ε", "lowest_plasmon_eV": 9.73, "interband_onset_eV": null, "reflectance_percent": {"450 nm": 29, "550 nm": 30, "633 nm": 27, "650 nm": 26}, "permittivity_at_633_nm": {"ε1": 10, "ε2": 1.1}, "interband_ε2": {"0.5 eV": 4.2, "0.75 eV": 2.0, "1 eV": 1.2, "1.25 eV": 0.9, "1.5 eV": 0.8, "2 eV": 1.4, "3 eV": 6.2, "5 eV": 10}, "colour_CIELAB": {"L*": 61, "a*": 0, "b*": -1, "C*": 1}, "sunlight_absorbed_by_an_opaque_piece_percent": 74, "daylight_through_a_10_nm_film_percent": 61, "width_of_hyperbolic_range_eV": 0.0, "absorption_of_a_small_sphere_in_water_um2_per_um3": {"400 to 700 nm": 4.4, "700 to 1350 nm": 1.7}, "mean_interband_ε2_from_800_to_2500_nm": 1.5}, "ground_state": {"method": "r²SCAN", "program": "dft", "energy_above_hull_meV_per_atom": 38, "magnetic_order": "none"}, "notes_on_the_results": {"notes": ["The free electrons' plasma energy is 1.86 eV (1.9 across c and 1.8 along c). The mean ε₁ first rises through zero at 0.75 eV, but with an ε₂ of 2.8 that is too damped to count as a plasmon. With such a loss a zero counts only if its width is under a fifth of its energy, and this one's width is 0.24 eV, which depends on the assumed damping. The lowest zero that is sharp, or has little loss, is the plasmon at 9.73 eV.", "Up to 8 eV, the mean ε₂ of the transitions between bands has local peaks of 4.1 at 2.3 eV and 11 at 6.0 eV. It is already over 1 at 0.3 eV, the lowest energy that is looked at, so no onset is given. But it falls under 1 higher up. Counting only energies below 5 eV, it stays there longest from 1.15 eV, and that stretch ends at 1.94 eV. A clear window, in which it stays under 1 just above the plasmon, is looked for only where the plasmon lies under 5 eV.", "At 633 nm, depending on the polarisation, it reflects 29% across c and 24% along c, a contrast of 5 points.", "Between 0.5 and 5 eV, a small sphere of it in water absorbs with its most prominent peak at 0.65 eV, where its cross-section for each volume is 19 μm² per μm³ and ε is −2.9 + 3.2i for the polarisation that absorbs most. By 5 eV that cross-section has risen further, to 28. The sphere's plasmon needs ε₁ near −3.5 and a small ε₂.", "From 6.00 eV to 6.14 eV, ε₁ is negative for one polarisation and positive for another, and that is the widest of several such stretches. But to count as hyperbolic it has to be larger in size than ε₂ in both, and no such range is 0.05 eV wide. Within that stretch it comes nearest at 6.06 eV, where ε is 0.85 + 10i across c and −1.2 + 14i along c.", "The remaining notes are on the crystal's structure and ground state.", "The crystal lies 38 meV per atom above another structure of this formula, a measured one (COD 1530633) in space group Pnnm.", "Spin–orbit coupling takes the ground state's density of states at the Fermi level from 0.27 to 0.20 per eV per atom."]}, "run_times": {"this_property": ["r²SCAN single point with independent-particle optics (6 atoms, 882 k-points, 33 empty bands): 12 min on 4 vCPUs (AMD EPYC)."]}}